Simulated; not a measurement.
{"material": "amorphous Hf₂Y₂O₇ on AlGaAs₂", "family": "amorphous insulators on silicon, germanium and other cubic channels", "design": {"channel": "AlGaAs2", "host": "Hf", "guest": "Y", "share": 0.5, "nitrogen": 0}, "what": "one cell of amorphous Hf₂Y₂O₇", "formula": "Hf18Y18O63", "method": "Quenched from the melt with the learned potential PET-MAD, which also gave the vibrations, and relaxed with its cell in r²SCAN (our DFT code). The gap with vibrations is from one snapshot, so its difference from the gap at rest is noisy. A gap is at Γ. It passes over one filled level for every 20 anions, and up to as many empty ones that are spread over fewer than ten atoms. The optical permittivity is from r²SCAN in VASP.", "check_against_measurements": {"summary": "This method failed its check, against internal photoemission from one group on 12 channels and photoemission from seven groups on silicon. Between channels, a change in the insulator's conduction edge over the channel's valence edge was 0.68 eV off (root mean square), where 0.5 was allowed and predicting no change gives 0.70. A change of insulator was 0.69 eV off for electrons, against 0.64, and 0.87 for holes, against 0.92. Without silica, both were about twice as far off as predicting no change. Against internal photoemission, the conduction edges of insulators other than silica lay 0.5 eV too low on silicon, on average, and 0.5 eV too high on germanium. Barriers for holes were 0.7 eV too high on average, and Al₂O₃'s and HfO₂'s on silicon 0.9 to 2.3 eV too high. Nine of the alloy channels weren't compared, SiGe among them. The channel's gap, which the barrier for electrons subtracts, is unchecked, as are the density, the permittivity and the bonds.", "properties": {}}, "caveats": ["By our own rule, a cell is partly crystallised if its cations' strongest Bragg peak is over half a perfect crystal's. Glassy ones have 0.15 to 0.4 of it, and some lie between.", "The hybrid's gaps of these glasses can miss those of real films by about 2 eV either way. Silica's is 9.9 eV against a measured 8.9 (Afanas'ev and Stesmans, 2000)."], "quench_ps": 13.8, "partly_crystallised": false, "density_g_cm3": 7.058, "optical_permittivity_zz": 3.977, "gap_ev": {"r2scan": 4.405, "hse06": 5.434, "dielectric_dependent_pbe0": 6.195, "dielectric_dependent_pbe0_with_vibrations": 5.75}, "cations": {"Hf": {"anions_around": 6.056, "median_bond_angstrom": 2.078}, "Y": {"anions_around": 6.778, "median_bond_angstrom": 2.31}}, "largest_force_left_ev_angstrom": 0.034, "structure_from_learned_potential": {"lattice_angstrom": [[11.117, 0.0, 0.0], [0.0, 11.117, 0.0], [0.0, 0.0, 11.117]], "sites_fractional": [["Y", 0.8612, 0.5715, 0.1258], ["Y", 0.3655, 0.3711, 0.2401], ["O", 0.2188, 0.366, 0.0853], ["Hf", 0.8529, 0.1475, 0.6052], ["Hf", 0.5707, 0.5504, 0.3656], ["O", 0.184, 0.0623, 0.4558], ["Y", 0.7389, 0.0217, 0.8531], ["Hf", 0.6536, 0.9638, 0.3668], ["O", 0.5224, 0.2869, 0.6486], ["O", 0.1806, 0.7935, 0.7436], ["Y", 0.3513, 0.0257, 0.3416], ["O", 0.5107, 0.3807, 0.3756], ["O", 0.6612, 0.5199, 0.5216], ["Hf", 0.1099, 0.2254, 0.4125], ["O", 0.0721, 0.5643, 0.153], ["O", 0.1503, 0.3688, 0.8505], ["O", 0.9044, 0.5372, 0.3435], ["Y", 0.1099, 0.1926, 0.1214], ["O", 0.5478, 0.1169, 0.3108], ["O", 0.2654, 0.518, 0.321], ["Hf", 0.5678, 0.7739, 0.8541], ["Y", 0.7889, 0.8218, 0.637], ["O", 0.7382, 0.1413, 0.0149], ["O", 0.4773, 0.3102, 0.0873], ["O", 0.7702, 0.4506, 0.7658], ["O", 0.5151, 0.4273, 0.8779], ["O", 0.9479, 0.4767, 0.9519], ["O", 0.2539, 0.2026, 0.2876], ["Hf", 0.427, 0.1422, 0.7042], ["O", 0.3855, 0.8006, 0.9299], ["Y", 0.8582, 0.9426, 0.1334], ["O", 0.9428, 0.7453, 0.7565], ["Hf", 0.8324, 0.7239, 0.3629], ["O", 0.6139, 0.8926, 0.716], ["Hf", 0.861, 0.5995, 0.8322], ["Y", 0.5642, 0.1174, 0.0952], ["Y", 0.5998, 0.2385, 0.4732], ["Y", 0.3509, 0.3183, 0.9278], ["O", 0.0388, 0.8768, 0.5395], ["Hf", 0.0326, 0.9594, 0.3819], ["O", 0.7075, 0.0693, 0.5061], ["O", 0.6688, 0.9398, 0.1881], ["Y", 0.5014, 0.8066, 0.1337], ["Y", 0.8478, 0.4718, 0.5422], ["Hf", 0.13, 0.4981, 0.9899], ["Y", 0.0762, 0.6931, 0.6022], ["O", 0.9665, 0.1243, 0.4504], ["O", 0.2691, 0.227, 0.7155], ["O", 0.7845, 0.2942, 0.5162], ["O", 0.1176, 0.3889, 0.4888], ["O", 0.2958, 0.8094, 0.5216], ["O", 0.596, 0.9165, 0.9626], ["O", 0.1141, 0.6567, 0.4108], ["O", 0.8998, 0.931, 0.9442], ["O", 0.167, 0.9111, 0.9961], ["O", 0.4606, 0.1391, 0.8921], ["Y", 0.2126, 0.957, 0.6224], ["Hf", 0.2951, 0.6728, 0.8219], ["O", 0.4571, 0.6811, 0.7295], ["O", 0.1197, 0.6825, 0.9417], ["Y", 0.1397, 0.7743, 0.1363], ["O", 0.7017, 0.6745, 0.7638], ["O", 0.8794, 0.6776, 0.5298], ["O", 0.0937, 0.0112, 0.7778], ["O", 0.9359, 0.7626, 0.2059], ["O", 0.0436, 0.3174, 0.2723], ["O", 0.8481, 0.9128, 0.3546], ["O", 0.6782, 0.804, 0.4679], ["O", 0.3026, 0.5317, 0.9323], ["O", 0.4868, 0.8793, 0.3514], ["O", 0.8573, 0.9892, 0.6937], ["O", 0.9888, 0.2127, 0.9621], ["O", 0.4036, 0.9912, 0.1156], ["O", 0.1824, 0.8757, 0.3077], ["O", 0.4903, 0.5337, 0.1985], ["O", 0.2288, 0.1458, 0.9599], ["O", 0.015, 0.0399, 0.2078], ["Hf", 0.0847, 0.4966, 0.322], ["Hf", 0.0993, 0.1817, 0.8266], ["O", 0.4239, 0.0515, 0.5431], ["O", 0.7725, 0.1944, 0.764], ["O", 0.3534, 0.9781, 0.7619], ["O", 0.5723, 0.6621, 0.0015], ["Hf", 0.5638, 0.4853, 0.0416], ["O", 0.7017, 0.6445, 0.2678], ["Hf", 0.0448, 0.8584, 0.8641], ["Hf", 0.1354, 0.4088, 0.6734], ["Y", 0.4874, 0.8184, 0.5613], ["Hf", 0.3323, 0.9855, 0.9439], ["O", 0.0173, 0.246, 0.6727], ["O", 0.3239, 0.7327, 0.1936], ["O", 0.2305, 0.5592, 0.6822], ["O", 0.7293, 0.4313, 0.0629], ["Hf", 0.289, 0.703, 0.3686], ["O", 0.4501, 0.6508, 0.4432], ["O", 0.8274, 0.6844, 0.9804], ["Y", 0.815, 0.3081, 0.9196], ["Y", 0.586, 0.4862, 0.7072], ["O", 0.9926, 0.5138, 0.6797]]}, "structure_after_r2scan": {"lattice_angstrom": [[11.024, -0.105, -0.327], [-0.105, 11.149, 0.15], [-0.327, 0.15, 11.155]], "sites_fractional": [["Y", 0.8547, 0.5733, 0.1173], ["Y", 0.3545, 0.3757, 0.2406], ["O", 0.207, 0.3714, 0.0885], ["Hf", 0.8578, 0.1488, 0.606], ["Hf", 0.5648, 0.5485, 0.3607], ["O", 0.1814, 0.0644, 0.4642], ["Y", 0.7503, 0.0122, 0.8465], ["Hf", 0.6472, 0.9606, 0.369], ["O", 0.5406, 0.2963, 0.6529], ["O", 0.1915, 0.7878, 0.755], ["Y", 0.3493, 0.038, 0.3577], ["O", 0.5065, 0.378, 0.376], ["O", 0.6655, 0.5154, 0.5136], ["Hf", 0.106, 0.229, 0.4186], ["O", 0.0663, 0.5672, 0.1556], ["O", 0.1341, 0.3701, 0.856], ["O", 0.8991, 0.5362, 0.3351], ["Y", 0.1021, 0.1935, 0.1271], ["O", 0.546, 0.1175, 0.3095], ["O", 0.2642, 0.5211, 0.3271], ["Hf", 0.636, 0.7426, 0.8613], ["Y", 0.8168, 0.8324, 0.6174], ["O", 0.7329, 0.1265, 0.017], ["O", 0.4663, 0.3129, 0.0919], ["O", 0.7728, 0.4378, 0.7683], ["O", 0.5073, 0.4277, 0.8747], ["O", 0.9384, 0.4721, 0.9582], ["O", 0.2453, 0.2051, 0.2925], ["Hf", 0.4257, 0.1702, 0.7073], ["O", 0.3811, 0.817, 0.9282], ["Y", 0.8328, 0.9466, 0.1241], ["O", 0.9504, 0.744, 0.7477], ["Hf", 0.8256, 0.7199, 0.3531], ["O", 0.6487, 0.8776, 0.7212], ["Hf", 0.873, 0.5868, 0.8142], ["Y", 0.5561, 0.1261, 0.0981], ["Y", 0.5919, 0.2314, 0.4763], ["Y", 0.3365, 0.3251, 0.9293], ["O", 0.037, 0.8764, 0.5432], ["Hf", 0.029, 0.9633, 0.3822], ["O", 0.7128, 0.0558, 0.514], ["O", 0.647, 0.9367, 0.1928], ["Y", 0.4895, 0.8048, 0.1063], ["Y", 0.8521, 0.4699, 0.5313], ["Hf", 0.1213, 0.507, 0.9942], ["Y", 0.0855, 0.6903, 0.6035], ["O", 0.9626, 0.1251, 0.4468], ["O", 0.275, 0.2641, 0.7207], ["O", 0.7847, 0.2905, 0.5129], ["O", 0.1069, 0.3927, 0.4933], ["O", 0.305, 0.8015, 0.5379], ["O", 0.6504, 0.8814, 0.9686], ["O", 0.1154, 0.6583, 0.4113], ["O", 0.9086, 0.9216, 0.9493], ["O", 0.1678, 0.9095, 0.0024], ["O", 0.4509, 0.1532, 0.8962], ["Y", 0.22, 0.9502, 0.6265], ["Hf", 0.3253, 0.6772, 0.8229], ["O", 0.4839, 0.6728, 0.7407], ["O", 0.0772, 0.6885, 0.9536], ["Y", 0.1247, 0.7837, 0.1418], ["O", 0.7231, 0.6584, 0.7214], ["O", 0.89, 0.6757, 0.5181], ["O", 0.134, 0.0142, 0.794], ["O", 0.9148, 0.7606, 0.1931], ["O", 0.0397, 0.3192, 0.2739], ["O", 0.846, 0.909, 0.3522], ["O", 0.6817, 0.793, 0.4595], ["O", 0.292, 0.5448, 0.9391], ["O", 0.4788, 0.894, 0.3909], ["O", 0.8914, 0.9932, 0.7071], ["O", 0.9749, 0.2033, 0.9608], ["O", 0.4099, 0.9924, 0.0911], ["O", 0.1788, 0.8799, 0.3181], ["O", 0.4779, 0.5317, 0.1926], ["O", 0.2204, 0.1564, 0.9682], ["O", 0.0054, 0.0361, 0.2058], ["Hf", 0.0822, 0.4994, 0.3251], ["Hf", 0.0854, 0.1821, 0.834], ["O", 0.4224, 0.11, 0.5358], ["O", 0.7767, 0.1882, 0.7604], ["O", 0.373, 0.9946, 0.7498], ["O", 0.5455, 0.6524, 0.9903], ["Hf", 0.5548, 0.4781, 0.0432], ["O", 0.6914, 0.6378, 0.2568], ["Hf", 0.0462, 0.858, 0.8628], ["Hf", 0.1457, 0.4089, 0.6776], ["Y", 0.5087, 0.7956, 0.5724], ["Hf", 0.3187, 0.9939, 0.9275], ["O", 0.0227, 0.2411, 0.6667], ["O", 0.3185, 0.7441, 0.2011], ["O", 0.2415, 0.5588, 0.6856], ["O", 0.722, 0.4241, 0.0668], ["Hf", 0.2899, 0.7094, 0.3746], ["O", 0.4538, 0.6473, 0.4452], ["O", 0.7883, 0.6649, 0.948], ["Y", 0.8023, 0.3025, 0.9228], ["Y", 0.5905, 0.4831, 0.701], ["O", 0.9958, 0.5132, 0.6822]]}, "run_times": ["r²SCAN and HSE06 on the channel's crystal in our DFT code (8 atoms): 41 s on 16 vCPUs (AMD EPYC).", "melt, quench and vibrations of the glass with PET-MAD, 6 runs (99 atoms): 831 to 927 s each on 4 vCPUs (Intel Xeon).", "r²SCAN relaxation of the glass in our DFT code, 6 runs (99 atoms): 112 to 301 s each on 16 vCPUs (AMD EPYC, Intel Xeon).", "levels of the glass in our DFT code, once with HSE06 and twice with dielectric-dependent PBE0, 6 runs (99 atoms): 342 to 863 s each on 16 vCPUs (AMD EPYC, Intel Xeon).", "melt and quench of the insulator on the channel with PET-MAD, 10 runs (221 atoms): 509 to 1,743 s each on 16 vCPUs (AMD EPYC, Intel Xeon).", "r²SCAN relaxation of the stack in our DFT code, 10 runs (221 atoms): 185 to 621 s each on 16 vCPUs (AMD EPYC, Intel Xeon)."]}